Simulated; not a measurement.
{"formula": "Mg4Se3S", "space_group": "Pmn2_1", "property": "point defect", "of": {"defect": "interstitial S"}, "method": {"name": "r²SCAN+rVV10 supercell at one k-point, searched from several starting structures in PBEsol, corrected for its size, and set against HSE06's band edges", "program": "VASP 6.6.1, with our DFT code for the band edges and the permittivity, and pydefect 0.10.1 for the correction", "known_error": "This sort of defect wasn't checked systematically, but donors' levels deeper than 0.1 eV were 0.4 eV from measured ones on average, and anion vacancies' 0.6 eV; formation energies were 0.5 eV off for Schottky and Frenkel pairs, nearly all in halides, and a like calculation of neutral oxygen vacancies was 0.8 eV off."}, "notes": ["Charges from +4 to −2 were calculated, in a supercell of 48 atoms whose images lie 9.8 Å apart. There, at one mean-value k-point, away from Γ, VASP relaxed 23 defect structures with PBEsol, and then, with r²SCAN+rVV10, the best at each charge that the defect held. A relaxation stops, often at its first step in the second functional, once it is predicted to gain under 4 meV more in the first or 8 meV in the second, and that gain is counted. One that runs out of steps may have up to 50 meV left. The size correction (after Kumagai and Oba) uses a static permittivity of 6.4 to 7.0 by axis.", "Each charge's spin was chosen in PBEsol, at a k-point that splits degenerate levels, so a higher one may be the true one. Only its likeliest places were calculated, so a lower one may have been missed. Only the nearest neighbours are listed, so longer bonds may be left out.", "The remaining notes are on the crystal's structure and ground state.", "The gap in r²SCAN+rVV10 is typically 20 to 30% too narrow, by our tests."], "caution": "Some of these results are doubtful; see the notes after them.", "values": {"stable_charges": null, "transition_levels": null, "formation_energy_with_fermi_level_at_valence_band_top_eV": null, "formation_energy_with_fermi_level_in_mid_gap_eV": null}, "structure": {"cell": {"a": 8.323, "b": 7.207, "c": 6.699}, "sites": [["Mg", "2a", 0, 0.1541, 0], ["Mg", "2a", 0, 0.8302, 0.4823], ["Mg", "4b", 0.2429, 0.6712, 0.0006], ["Se", "2a", 0, 0.163, 0.6161], ["Se", "4b", 0.2492, 0.3322, 0.1167], ["S", "2a", 0, 0.8316, 0.1162]], "relaxed_in": "r²SCAN+rVV10", "starting_structure": "a calculated one from the Alexandria database"}, "ground_state": {"method": "r²SCAN+rVV10", "program": "our DFT code", "energy_above_hull_meV_per_atom": 29, "magnetic_order": "none"}, "notes_on_the_results": {"notes": ["The band edges are HSE06's, by our DFT code, 3.9 eV apart. Aligned by the mean electrostatic potential, HSE06's valence-band top lies 0.36 eV below r²SCAN+rVV10's, and its conduction-band bottom 0.03 eV above r²SCAN+rVV10's, whose gap is 3.47 eV with the supercell's settings. Unless it is said below, a deep level stays put while those edges move, so its depth changes by that edge's shift.", "The defect's levels aren't settled, since at a charge of +4 and +3 the whole cell rearranged. Started from the same rearrangement, the perfect supercell gains nothing that matters in PBEsol, so the rearrangement is the defect's own, and reaches too far for this cell.", "The study goes on without counting those runs of the defect, so none of the numbers below is settled. As the Fermi level rises through the gap, the defect's charge goes from +2 to +1, then 0, then −2. (+2/+1) lies 0.16 eV above the valence-band top and 3.71 eV below the conduction-band bottom. (+1/0) lies 0.60 eV above the valence-band top and 3.26 eV below the conduction-band bottom. (0/−2) lies 2.73 eV above the valence-band top and 1.13 eV below the conduction-band bottom. It takes more than one electron at once (negative U), and there the charge −1 lies 0.41 eV higher.", "At a charge of −2, it has 6 Mg at 2.56 to 2.59 Å, 1 S at 3.06 Å and 2 Se at 3.08 to 3.12 Å. At a charge of 0, it has 1 Se at 2.29 Å and 3 Mg at 2.41 to 2.59 Å, and one Se atom has moved 1.3 Å away from it. At a charge of +1, with one unpaired electron and 70% of the atoms' spin on one Se and one S, it has 1 Se at 2.21 Å and 2 Mg at 2.51 to 2.66 Å, and one Se atom has moved 1.3 Å away from it. At a charge of +2, it has 1 S at 2.09 Å, 1 Se at 2.36 Å and 1 Mg at 2.51 Å, and one Mg atom has moved 1.6 Å away from it.", "Formation energy, not settled: 1.60 eV with the Fermi level in mid-gap (0.85 eV at the valence-band top and −0.67 eV at the conduction-band bottom), under the conditions of growth that favour the defect most, with a chemical potential, counted from the element at 0 K, of −0.52 eV for S, in equilibrium with solid MgS from the Materials Project and solid MgSe₂ from the Materials Project. Under the conditions that favour it least, it costs 2.88 eV more. Where the energy is below zero, the defect would form until it had moved the Fermi level. These energies put the crystal 29 meV per atom above its competing phases of other formulas, which is within the functional's error, so it is taken as level with them, which narrows the chemical potentials' range or fixes them.", "At a charge of −2 the defect can capture a hole from the valence-band top, which frees 2.32 eV. Its luminescence isn't settled, since its levels aren't, so these numbers are only for information. The atoms then move, by 4.0 amu^½ Å in mass-weighted distance, and give 0.70 eV to phonons, so the emission peaks at 1.62 eV. Of that relaxation, 0.15 eV is the correction for the cell's size, mostly for the ions' polarisation beyond it. The motion and its forces are only those within the cell. By the forces that set off that motion, the phonons' mean energy is 27 meV, and so the Huang–Rhys factor is 26. That makes the band 0.32 eV wide at half its height in the cold, and 0.47 eV at 300 K. The two states' parabolas cross 0.93 eV up, which is the classical barrier to capture without light. Any error in HSE06's gap passes into these energies. This capture is at the level (−1/−2), 2.32 eV above the valence-band top and 1.54 eV below the conduction-band bottom. That isn't among the levels above, since the state at a charge of −1 misses being stable by 0.41 eV where it comes nearest. In that state, with one unpaired electron and 79% of the atoms' spin on one S and one Se, it has 6 Mg at 2.58 to 2.94 Å, 2 Se at 2.73 to 3.13 Å and 1 S at 3.11 Å.", "At a charge of +4, +3 and +2 at least one starting structure didn't settle, or rearranged the whole cell, and is left out. That near the valence-band top, and at so high a charge, (+2/+1) may not lie in the gap at all, given the error of the correction for the cell's size.", "These further numbers aren't settled. States at a charge of +4 and +3 aren't counted, since the whole cell rearranged. If they are counted, then by r²SCAN+rVV10's own states, at +4, +3, +2, +1, 0, −1 and −2, the uncounted state at a charge of +4 misses being stable by 0.74 eV, and the uncounted state at a charge of +3 misses being stable by 0.22 eV.", "The remaining notes are on the crystal's structure and ground state.", "Learned potentials relaxed some other structures of this formula and put them higher, and DFT didn't calculate them, so one may still be lower."]}, "run_times": {"this_property": ["Our DFT code, r²SCAN single point, 2 runs (16 atoms): 16 s (24 k-points) and 39 s (96 k-points) on 4 vCPUs (AMD EPYC).", "Our DFT code, r²SCAN single point with band energies (16 atoms, 24 k-points, bands at 72 k-points): 21 s on 16 vCPUs (AMD EPYC).", "Our DFT code, r²SCAN single point with band energies, 3 runs (16 atoms): from 16 s (24 k-points, bands at 5 k-points) to 25 s (54 k-points, bands at 4 k-points) on 4 vCPUs (AMD EPYC), summing to 60 s.", "Our DFT code, HSE06 single point (16 atoms, 3×3×3 k-mesh): 69 s on 16 vCPUs (AMD EPYC).", "Our DFT code, r²SCAN DFPT Γ-point phonons, permittivity and Born charges with their ground state (16 atoms, 24 k-points, further k-points of its own for the field's response): 83 s on 16 vCPUs (AMD EPYC).", "pydefect, finite-size charge corrections, 28 runs: 2 to 8 s each on 4 vCPUs, summing to 79 s.", "Its runs, timed or not, include those on the perfect crystal, and any on an element, but not those behind its hull of competing phases."]}}